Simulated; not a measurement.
{"formula": "MnCoRuSn", "space_group": "F-43m", "property": "plasma frequency and Fermi velocity", "method": {"name": "r²SCAN", "program": "The DFT code and BoltzTraP2 26.3.1", "known_error": "In our tests on 28 metals, its plasma frequencies missed the measured ones by 13% in the median and were mostly too high, most of all in the magnets Fe and FeSn, at 1.7 and 2.6 times the measured."}, "notes": ["BoltzTraP2 interpolated the bands from 213 irreducible k-points. The sums over the Fermi surface are at 300 K, without spin–orbit coupling, averaged over magnetic domains. The plasma frequency is Drude's, unscreened. All electrons are taken to have one mean free path λ, which isn't calculated. Correlations that make electrons heavier are left out.", "These are the figures of the magnetic order that is given, and can change much with that order.", "The remaining notes are on the crystal's structure and ground state.", "r²SCAN puts the magnetic metals Cr, Fe and Co too low in energy beside many of their compounds, so one that has been made can seem unstable, most of all where that element is among its competing phases.", "r²SCAN can give a metal moments that are too large, or that the real one lacks, and can choose the wrong order."], "caution": "The crystal's structure or ground state is in some doubt; see the notes after the results.", "values": {"plasma_frequency_eV": 3.76, "rms_fermi_velocity_1e5_m_per_s": 5.04, "resistivity_times_mean_free_path_1e-16_ohm_m2": 17.6}, "structure": {"cell": {"a": 6.145}, "sites": [["Mn", "4a", 0, 0, 0], ["Co", "4c", 0.25, 0.25, 0.25], ["Ru", "4d", 0.75, 0.75, 0.75], ["Sn", "4b", 0.5, 0.5, 0.5]], "relaxed_in": "r²SCAN", "starting_structure": "a calculated one from the Open Quantum Materials Database"}, "ground_state": {"method": "r²SCAN", "program": "dft", "energy_above_hull_meV_per_atom": 39, "magnetic_order": "antiferromagnetic"}, "notes_on_the_results": {"notes": ["On their own k-mesh, these sums have 0.31 states per eV and atom at the Fermi level.", "The remaining notes are on the crystal's structure and ground state.", "In its magnetic order, a distortion shifts atoms by up to 0.04 Å, which is averaged out in the structure that is given."]}, "run_times": {"this_property": ["r²SCAN single point with band energies, 3 runs (8 atoms, 864 k-points, spin-polarised): from 21 s (bands at 88 k-points) to 40 s (bands at 320 k-points) on 16 vCPUs (AMD EPYC), summing to 88 s.", "BoltzTraP2, band interpolation and Boltzmann transport, 2 runs (8 atoms, 8 bands): 4 s (88 irreducible k-points) and 5 s (213 irreducible k-points) on 4 vCPUs (Intel Xeon).", "Together these used 24 vCPU-minutes."]}}